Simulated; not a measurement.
{"formula": "Nb3Si", "space_group": "P4_2/n", "property": "dilute substitutional solute", "of": {"solute": "Ga"}, "method": {"name": "r²SCAN supercell, relaxed in a fixed cell and corrected for its strain", "program": "dft", "known_error": "In pure non-magnetic metals, plain r²SCAN missed 22 measured heats of solution by 0.13 eV on average and up to 0.5, 32 changes of volume by 0.6 Å³ and up to 3.8, with transition metals' the worst, and 18 bindings with a vacancy by 0.07 eV and up to 0.2, and all three heats at saturation were 0.3 to 0.7 eV too high; no compound was checked."}, "notes": ["One atom of Ga took the place of one of Si or Nb in a supercell of 64 atoms that repeats every 10.4 Å, and the atoms were relaxed in the fixed cell. Each of four unlike sites was calculated.", "An element's sites are numbered in the order in which the structure lists them."], "values": {"replaces": "Si", "heat_of_solution_from_its_element_eV": -0.9, "chemical_potential_of_the_replaced_atom_for_that_heat_from_its_element_eV": -1.97, "heat_of_solution_at_saturation_eV": 0.43, "change_of_volume_Å3_per_solute_atom": 2.1}, "structure": {"origin_choice": 2, "cell": {"a": 10.227, "c": 5.206}, "sites": [["Nb", "8g", 0.0363, 0.5602, 0.2351], ["Nb", "8g", 0.1042, 0.2335, 0.0239], ["Nb", "8g", 0.153, 0.6652, 0.7157], ["Si", "8g", 0.0444, 0.2216, 0.5303]], "relaxed_in": "r²SCAN", "starting_structure": "a measured one from the Crystallography Open Database"}, "ground_state": {"method": "r²SCAN", "program": "dft", "energy_above_hull_meV_per_atom": 11, "magnetic_order": "none"}, "notes_on_the_results": {"notes": ["Its heat of solution on Si is −0.90 eV, counted from α-Ga (space group Cmce), so dissolving it gives off heat. That is for the growth of the host that favours the solute most, with a chemical potential, counted from the element at 0 K, of −1.97 eV for Si, in equilibrium with elemental Nb and solid Nb₅Si₃ from the Materials Project. The heat would be 0.53 eV on Nb1, 0.71 eV on Nb3 and 1.22 eV on Nb2, in the growth that favours each. At saturation the heat on Si is 0.43 eV, with chemical potentials, counted from the elements at 0 K, of −1.33 eV for Ga and −1.97 eV for Si, in equilibrium with solid Nb₅Si₃ from the Materials Project and solid Nb₅GaSi₂ from Alexandria. That heat depends on how stable solid Nb₅GaSi₂ really is, for which only a predicted structure was used. The higher the heat at saturation, the less dissolves.", "With the Ga on Si, relaxing moves the nearest atoms: 9 Nb by 0.03 Å outwards on average. The Ga ends 0.03 Å off the site, and as nearest neighbours has 9 Nb at 2.62 to 2.88 Å. By the cell's stress and the host's bulk modulus, each atom of Ga would swell the crystal by 2.1 Å³, or 12% of a mean atom's volume. This state has no moments, and no run started with one on the solute.", "On Nb1 the Ga would change the volume by −2.8 Å³, and has 3 Si at 2.60 to 3.11 Å and 9 Nb at 2.84 to 3.12 Å. On Nb3 it would change the volume by −2.3 Å³, and has 2 Si at 2.62 to 2.71 Å and 7 Nb at 2.70 to 3.13 Å. On Nb2 it would change the volume by −1.5 Å³, and has 4 Si at 2.64 to 2.73 Å and 7 Nb at 2.80 to 3.13 Å.", "No site between the atoms was calculated. Each cell was relaxed again after the Ga had been pushed 0.3 Å off its place, so that no symmetry could hold it. That gained no more than 0.02 eV. A lower form may still have been missed. Zero-point motion and the entropy of vibrations are left out."]}, "run_times": {"this_property": ["Choice of a supercell: 3 s on 16 vCPUs (AMD EPYC).", "r²SCAN single point, 11 runs: from 27 s (32 atoms, 320 k-points) to 5.1 min (64 atoms, 160 k-points) on 16 vCPUs (AMD EPYC), summing to 31 min.", "r²SCAN relaxation in a fixed cell, 12 runs (64 atoms, 3×3×3 k-mesh): from 81 s (4 steps) to 2.1 min (5 steps) on 16 vCPUs (AMD EPYC), summing to 20 min.", "Together these used 14 vCPU-hours.", "Its runs, timed or not, include those on the perfect crystal, but not any shared ones behind its elements' energies and its competing phases."]}}